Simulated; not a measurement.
{"formula": "LiNpRh2", "space_group": "P4/mmm", "property": "relaxed structure and formation energy", "method": {"name": "r²SCAN", "program": "dft", "known_error": "On compounds of Pa to Cm in our tests, with or without rVV10, it missed over 50 measured formation enthalpies by 0.07 to 0.08 eV per atom and 147 volumes by 2.2% on average."}, "notes": ["A learned potential took the relaxation's first steps, and DFT finished it. No distortion of lower symmetry was looked for, except any that an order of spins or orbitals brings, so the crystal may be unstable against one.", "The values with spin–orbit coupling rest on a further run, with no atom moved and the spins started along c. All the others leave it out. With Pa to Cm we haven't tested the coupling's effect on the formation energy against measurement, and it can differ much between functionals and between programs.", "The hull is built from a list of measured and predicted phases of these elements, in the same method. Most of those were relaxed by a learned potential and then loosely by DFT, which in a few left the potential's cell as it was.", "In our tests the cohesive energies of 22 transition metals missed by 0.4 eV per atom on average, and a compound carries its elements' errors in proportion.", "In our tests the cohesive energies of Th to Cm missed by up to 1 eV per atom.", "The states at the Fermi level are averaged over about 0.1 eV.", "The formation energy is relative to bcc Li, α-Np and fcc Rh.", "A partly filled 5f shell has several states in r²SCAN, and a calculation can end in one that is up to 0.1 eV per atom above the lowest, with another gap and another ranking of the magnetic orders. In our tests, r²SCAN's volumes for metals with moments on uranium, plutonium or americium ran from 6% too small to 15% too large.", "The moments on neptunium are the spins alone, without the orbital moment, which opposes the spin and is usually as large or larger. The real moments on neptunium, and their order, may be quite different, and in many such metals they vanish.", "Neptunium has no stable isotope, so this crystal is radioactive.", "DFT can miss strong correlation in the 5f bands of neptunium, so the real states at the Fermi level may be quite different.", "r²SCAN can give a metal moments that are too large, or that the real one lacks, and can choose the wrong order."], "caution": "Some of these results are doubtful; see the notes after them.", "structure": {"cell": {"a": 4.189, "c": 3.673}, "sites": [["Li", "1a", 0, 0, 0], ["Np", "1c", 0.5, 0.5, 0], ["Rh", "2e", 0, 0.5, 0.5]], "relaxed_in": "r²SCAN", "before_relaxation": {"source": "a calculated one from the Open Quantum Materials Database", "space_group": "P4/mmm", "cell": {"a": 4.191, "c": 3.664}, "sites": [["Li", "1a", 0, 0, 0], ["Np", "1c", 0.5, 0.5, 0], ["Rh", "2e", 0, 0.5, 0.5]]}}, "values": {"formation_energy_eV_per_atom": -0.53, "energy_above_hull_meV_per_atom": 0, "cohesive_energy_eV_per_atom": 4.73, "band_gap_eV": 0.0, "states_at_fermi_level_per_eV_per_atom": 0.62, "unenhanced_sommerfeld_coefficient_mJ_per_K2_per_mol_of_atoms": 1.46, "density_g_per_cm3": 11.59, "volume_Å3_per_atom": 16.11, "magnetic_order": "antiferromagnetic", "kind_of_order_is_decided_in_this_method": true, "net_moment_μB_per_formula_unit": 0.0, "formation_energy_with_spin_orbit_eV_per_atom": -0.55, "band_gap_with_spin_orbit_eV": 0.0, "states_at_fermi_level_with_spin_orbit_per_eV_per_atom": 0.62, "dimensions_of_bonding": 3, "is_polar": false, "nearest_neighbours_Å": {"Li–Rh": 2.79, "Np–Rh": 2.79}, "neighbours": {"Li": "8 Rh at 2.79 Å and 4 Np at 2.96 Å [cuboctahedron]", "Np": "8 Rh at 2.79 Å and 4 Li at 2.96 Å [cuboctahedron]", "Rh": "4 Li at 2.79 Å, 4 Np at 2.79 Å and 4 Rh at 2.96 Å [cuboctahedron]"}, "shortest_distances_of_other_pairs_Å": {"Li–Li": 3.67, "Np–Np": 3.67}, "lowest_mixture_of_other_formulas": [{"formula": "NpRh2", "space_group": "Fd-3m", "share_of_atoms": 0.75, "formation_energy_eV_per_atom": -0.621, "structure_is_by_analogy": true}, {"formula": "Li", "share_of_atoms": 0.25}], "energy_above_that_mixture_meV_per_atom": -64}, "notes_on_the_results": {"notes": ["Another structure of this formula, one from the Materials Project in space group Fm-3m, lies 6 meV per atom above the crystal.", "In its magnetic order, a distortion strains the crystal by up to 0.4%, which is averaged out in the structure that is given."]}, "run_times": {"relaxation_and_ground_state": ["The learned potential PET-OMat, first guess at the structure, which DFT may not use (4 atoms): 6 s on 4 vCPUs (AMD EPYC).", "r²SCAN single point, 14 runs (spin-polarised): from 12 s (4 atoms, 128 k-points) to 47 s (16 atoms, 144 k-points, light settings) on 4 vCPUs (Intel Xeon), summing to 5.8 min.", "r²SCAN single point, 4 runs (spin-polarised): from 25 s (16 atoms, 144 k-points, light settings) to 60 s (8 atoms, 1,728 k-points) on 16 vCPUs, summing to 2.6 min.", "r²SCAN single point (16 atoms, 864 k-points, spin-polarised): 11 min on 32 vCPUs (Intel Xeon).", "r²SCAN relaxation (4 atoms, 588 k-points, spin-polarised, 5 steps): 61 s on 4 vCPUs (Intel Xeon).", "r²SCAN relaxation, 4 runs (spin-polarised): from 52 s (4 atoms, 3,456 k-points, 5 steps) to 4.1 min (16 atoms, 160 k-points, 6 steps) on 16 vCPUs (Intel Xeon), summing to 7.3 min.", "r²SCAN single point with band energies (16 atoms, 864 k-points, bands at 186 k-points, spin-polarised): 5.1 min on 16 vCPUs (Intel Xeon).", "r²SCAN single point with density of states (16 atoms, 96 k-points, 768-point k-mesh for the density of states, spin-polarised): 6.1 min on 16 vCPUs (Intel Xeon).", "r²SCAN+SOC single point with density of states (16 atoms, 96 k-points, 768-point k-mesh for the density of states): 18 min on 16 vCPUs (Intel Xeon).", "Together these used 17 vCPU-hours."]}}